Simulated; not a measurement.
{"formula": "Au2(SeO3)2(SeO4)", "space_group": "Cmc2_1", "property": "point defect", "of": {"defect": "Sr on Au's site"}, "method": {"name": "r²SCAN+rVV10 supercell at one k-point, searched from several starting structures in PBEsol, corrected for its size, and set against HSE06's band edges", "program": "VASP 6.6.1, with our DFT code for the band edges and the permittivity, and pydefect 0.10.1 for the correction", "known_error": "Twenty donors' levels were 0.15 eV from measured ones on average, but the seven deeper than 0.1 eV were 0.4 off and the worst 1.4; formation energies were 0.5 eV off for Schottky and Frenkel pairs, nearly all in halides, and a like calculation of neutral oxygen vacancies was 0.8 eV off."}, "notes": ["Charges from +1 to −1 were calculated, in a supercell of 90 atoms whose images lie 10.4 Å apart. There, at one mean-value k-point, away from Γ, VASP relaxed twelve defect structures with PBEsol, and then, with r²SCAN+rVV10, the best at each charge that the defect held. A relaxation stops, often at its first step in the second functional, once it is predicted to gain under 4 meV more in the first or 8 meV in the second, and that gain is counted. One that runs out of steps may have up to 50 meV left. The size correction (after Kumagai and Oba) uses a static permittivity of 4.3 to 8.4 by axis.", "The remaining notes are on the crystal's structure and ground state.", "In our tests on compounds of Rh, Ir, Pd, Pt or Au with oxygen or a halogen, the gap in r²SCAN+rVV10 was typically 30 to 50% narrower than HSE06's, which may itself be too wide."], "caution": "Some of these results are doubtful; see the notes after them.", "values": {"host_band_gap_eV": 2.67, "stable_charges": [0, -1], "further_charges_may_be_stable": true, "transition_levels": [{"charges": "0/-1", "above_valence_band_eV": 1.43, "below_conduction_band_eV": 1.23}], "formation_energy_with_fermi_level_at_valence_band_top_eV": {"0": 2.95, "-1": 4.38}, "formation_energy_with_fermi_level_in_mid_gap_eV": 2.95, "growth_for_these_energies": {"chemical_potentials_from_elements_at_0_K_eV": {"Sr": -9.1, "Au": -0.43}, "in_equilibrium_with": ["solid Au₂O₃ from the Materials Project", "solid Au₂(Se₂O₅)(SeO₃)₂ from the Materials Project", "solid SrSeO₄ from the Materials Project"]}, "unpaired_electrons": {"0": 1, "-1": 0}, "capture_of_a_carrier": {"charge_before": -1, "captures": "hole", "zero_phonon_line_eV": 1.43, "relaxation_energy_eV": 0.38, "mean_phonon_energy_meV": 21, "huang_rhys_factor": 17.8, "classical_barrier_to_nonradiative_capture_eV": 0.74, "emission_peak_if_radiative_eV": 1.06, "emission_width_at_300_K_eV": 0.34}}, "structure": {"cell": {"a": 16.738, "b": 6.293, "c": 8.269}, "sites": [["Au", "8b", 0.1597, 0.0324, 0], ["Se", "4a", 0, 0.1351, 0.6558], ["Se", "8b", 0.1605, 0.4587, 0.3785], ["O", "4a", 0, 0.2349, 0.476], ["O", "4a", 0, 0.2897, 0.8111], ["O", "8b", 0.0793, 0.0362, 0.1783], ["O", "8b", 0.1533, 0.3461, 0.0219], ["O", "8b", 0.1698, 0.2776, 0.535], ["O", "8b", 0.2402, 0.0287, 0.8212]], "relaxed_in": "r²SCAN+rVV10", "starting_structure": "a measured one from the Crystallography Open Database"}, "ground_state": {"method": "r²SCAN+rVV10", "program": "our DFT code", "energy_above_hull_meV_per_atom": 8, "magnetic_order": "none"}, "notes_on_the_results": {"notes": ["Aligned by the mean electrostatic potential, HSE06's valence-band top lies 0.86 eV below r²SCAN+rVV10's, and its conduction-band bottom 0.47 eV above r²SCAN+rVV10's, whose gap is 1.34 eV with the supercell's settings. These values leave out spin–orbit coupling, which widens the ground state's gap by 0.08 eV. Unless it is said below, a deep level stays put while those edges move, so its depth changes by that edge's shift.", "At a charge of 0, with one unpaired electron and 76% of the atoms' spin on two O, it has 7 O at 2.32 to 2.66 Å, where Au had 4 O at 1.99 Å, and lies 0.6 Å off the site, and one O atom has moved 1.1 Å off its site. At a charge of −1, it has 7 O at 2.30 to 2.80 Å, where Au had 4 O at 1.99 Å, and lies 0.6 Å off the site.", "By these energies the crystal can't form from O₂ at 1000 K and 1 bar (−1.10 eV for O), so, of the growths that its competing phases allow, the one that needs the least of that gas is taken, whether or not it is the best. These energies put the crystal 4 meV per atom above its competing phases of other formulas, which is within the functional's error, so it is taken as level with them, which narrows the chemical potentials' range or fixes them.", "At a charge of −1 the defect can capture a hole from the valence-band top, which frees 1.43 eV. The atoms then move, by 6.4 amu^½ Å in mass-weighted distance, and give 0.38 eV to phonons, so the emission peaks at 1.06 eV. Of that relaxation, 0.10 eV is the correction for the cell's size, mostly for the ions' polarisation beyond it. The motion and its forces are only those within the cell. By the forces that set off that motion, the phonons' mean energy is 21 meV, and so the Huang–Rhys factor is 18. That makes the band 0.21 eV wide at half its height in the cold, and 0.34 eV at 300 K. The two states' parabolas cross 0.74 eV up, which is the classical barrier to capture without light. Any error in HSE06's gap passes into these energies. Stiff modes rule the phonons' mean energy, so the Huang–Rhys factor is a lower bound. The hole is taken from its band's edge, though by this method it first traps itself in this crystal, by 0.29 eV, which would lower the zero-phonon line by as much. In our tests in GaN, this method's emission peaks were 0.15 to 0.9 eV too low.", "The charge +1 would be stable if its energy weren't taken to move with the valence-band top from r²SCAN to HSE06. In our runs HSE06 gave about two thirds of such defects a positive charge, so any level near that band may be wrong, and +1 may be stable.", "With the Fermi level at the valence-band top, the formation energy is 4.14 eV at a charge of +1. By these runs that charge is never stable, and in a larger cell the defect may not keep it.", "Only the nearest neighbours are listed, so longer bonds may be left out. HSE06 often makes so wide a gap too narrow, by a few tenths of an eV or, in the widest, by over 2 eV, so levels may lie further from one edge or both than is given, and one just inside the true gap may be missed. The edges' error also passes into the formation energies of charged states, and of those with a shallow or localised carrier."]}, "run_times": {"this_property": ["Our DFT code, r²SCAN single point (30 atoms, 24 k-points): 29 s on 4 vCPUs (AMD EPYC).", "Our DFT code, r²SCAN single point (30 atoms, 96 k-points): 18 s on 16 vCPUs (AMD EPYC).", "Our DFT code, r²SCAN single point with band energies (30 atoms, 24 k-points, bands at 49 k-points): 26 s on 16 vCPUs (AMD EPYC).", "Our DFT code, r²SCAN single point with band energies, 2 runs (30 atoms): 30 s (24 k-points, bands at 8 k-points) and 31 s (48 k-points, bands at 4 k-points) on 4 vCPUs.", "Our DFT code, HSE06 single point (30 atoms, 48 k-points): 2.3 min on 32 vCPUs (AMD EPYC).", "Our DFT code, r²SCAN DFPT Γ-point phonons, permittivity and Born charges with their ground state (30 atoms, 48 k-points, further k-points of its own for the field's response): 12 s on one H100 GPU.", "pydefect, finite-size charge corrections, 12 runs: 2 to 4 s each on 4 vCPUs, summing to 29 s.", "Its runs, timed or not, include those on the perfect crystal, and any on an element, but not those behind its hull of competing phases."]}}